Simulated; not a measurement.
{"formula": "BaZnO2", "space_group": "P3_121", "property": "point defect", "of": {"defect": "interstitial O"}, "method": {"name": "r²SCAN supercell at one k-point, searched from several starting structures in PBEsol, relaxed in VASP, given its energies by single points in our DFT code, corrected for its size, and set against HSE06's band edges", "program": "VASP 6.6.1 for the supercells' structures, with our DFT code for their energies, our DFT code for the band edges and the permittivity, and pydefect 0.10.1 for the correction", "known_error": "This sort of defect wasn't checked systematically, but donors' levels deeper than 0.1 eV were 0.4 eV from measured ones on average, and anion vacancies' 0.6 eV; formation energies were 0.5 eV off for Schottky and Frenkel pairs, nearly all in halides, and a like calculation of neutral oxygen vacancies was 0.8 eV off. All those tests but the oxygen vacancies' had VASP's energies for the supercells, and not our DFT code's. The cells weren't relaxed again in our DFT code, which would usually change the energies only slightly. A capture's relaxation and emission peak are more sensitive to that."}, "notes": ["Charges from +2 to −2 were calculated, in a supercell of 72 atoms whose images lie 10.2 Å apart. There, at one mean-value k-point, away from Γ, VASP relaxed 16 defect structures with PBEsol, and then, with r²SCAN, the best at each charge that the defect held. A relaxation stops, often at its first step in the second functional, once it is predicted to gain under 4 meV more in the first or 8 meV in the second, and that gain is counted. One that runs out of steps may have up to 50 meV left. The size correction (after Kumagai and Oba) uses a static permittivity of 13.2 to 14.4 by axis.", "The remaining notes are on the crystal's structure and ground state.", "The gap in r²SCAN is typically 20 to 30% too narrow, by our tests."], "values": {"host_band_gap_eV": 3.94, "stable_charges": [0, -1, -2], "transition_levels": [{"charges": "0/-1", "above_valence_band_eV": 1.57, "below_conduction_band_eV": 2.37}, {"charges": "-1/-2", "above_valence_band_eV": 1.77, "below_conduction_band_eV": 2.17}], "formation_energy_with_fermi_level_at_valence_band_top_eV": {"+2": 1.88, "+1": 1.65, "0": 1.59, "-1": 3.16, "-2": 4.93}, "formation_energy_with_fermi_level_in_mid_gap_eV": 0.99, "growth_for_these_energies": {"favours_the_defect": "most", "chemical_potentials_from_elements_at_0_K_eV": {"O": -1.1}, "in_equilibrium_with": ["O₂ gas at 1000 K and 1 bar"]}, "opposite_growth": {"chemical_potentials_from_elements_at_0_K_eV": {"O": -3.31}, "in_equilibrium_with": ["solid Ba₂ZnO₃ from the Materials Project", "solid BaZn₁₃ from the Materials Project"], "adds_to_formation_energy_eV": 2.21}, "unpaired_electrons": {"0": 0, "-1": 1, "-2": 0}, "capture_of_a_carrier": {"charge_before": -1, "captures": "electron", "zero_phonon_line_eV": 2.17, "relaxation_energy_eV": 0.67, "mean_phonon_energy_meV": 49, "huang_rhys_factor": null, "classical_barrier_to_nonradiative_capture_eV": null, "emission_peak_if_radiative_eV": 1.5, "emission_width_at_300_K_eV": 0.5}}, "structure": {"cell": {"a": 5.88, "c": 6.729}, "sites": [["Ba", "3a", 0.3458, 0, "1/3"], ["Zn", "3b", 0.4162, 0, "5/6"], ["O", "6c", 0.1269, 0.7035, 0.9592]], "relaxed_in": "r²SCAN", "starting_structure": "a measured one from the Crystallography Open Database"}, "ground_state": {"method": "r²SCAN", "program": "our DFT code", "energy_above_hull_meV_per_atom": 0, "magnetic_order": "none"}, "notes_on_the_results": {"notes": ["Aligned by the mean electrostatic potential, HSE06's valence-band top lies 0.83 eV below r²SCAN's, and its conduction-band bottom 0.29 eV above r²SCAN's, whose gap is 2.82 eV with the supercell's settings. Unless it is said below, a deep level stays put while those edges move, so its depth changes by that edge's shift.", "The formation energies and levels are from single points in our DFT code with r²SCAN, at the same k-point, on the structures that VASP relaxed: the perfect cell's and the defect's at charges of +2, +1, 0, −1 and −2, and also as the trapped hole distorts it. The elements' energies are our DFT code's too, as the chemical potentials are. The structures, the spins, the orbitals that decide which states count and the relaxation that follows a capture are VASP's. So are r²SCAN's own gap and band edges above.", "No positive state was found to be stable in the gap (though the crossing (+1/0) lies only 0.06 eV inside the valence band).", "At a charge of −2, it has 2 Zn at 2.10 Å and 4 Ba at 2.70 to 2.80 Å. At a charge of −1, with one unpaired electron and 41% of the atoms' spin on one O, it has 2 Zn at 2.18 Å and 4 Ba at 2.76 to 2.82 Å. At a charge of 0, it has 1 O at 1.52 Å.", "At a charge of +2 it or the atoms near it can rearrange, but the best such structure that was found misses being stable by 0.29 eV where it comes nearest: it has 1 O at 1.49 Å.", "From its element at 0 K, whatever else that would form, it costs 1.10 eV less.", "At a charge of −1 the defect can capture an electron from the conduction-band bottom, which frees 2.17 eV. The atoms then move, by 2.6 amu^½ Å in mass-weighted distance, and give 0.67 eV to phonons, so the emission peaks at 1.50 eV. Of that relaxation, 0.30 eV is the correction for the cell's size, mostly for the ions' polarisation beyond it. The motion and its forces are only those within the cell. By the forces that set off that motion, the phonons' mean energy is 49 meV. That makes the band 0.42 eV wide at half its height in the cold, and 0.50 eV at 300 K. The classical barrier to capture and the Huang–Rhys factor are too sensitive to the small forces that were left on the initial structure to be given. Any error in HSE06's gap passes into these energies. Stiff modes rule the phonons' mean energy, so a Huang–Rhys factor made from it would be a lower bound. In our tests in GaN, this method's emission peaks were 0.15 to 0.9 eV too low.", "O₂ is taken as no richer than at 1000 K and 1 bar, and all else is at 0 K. With the Fermi level less than 1.47 eV below the conduction-band bottom its energy is below zero, so it would form until it had pushed the Fermi level back.", "At a charge of +1, where it isn't stable, the last carriers may be the band's own, which only so small a cell holds near the defect. The charge −1 is stable by only 0.10 eV, which is within this method's error, so it may not be stable at all. Each charge's spin was chosen in PBEsol, at a k-point that splits degenerate levels, so a higher one may be the true one. Only its likeliest places were calculated, so a lower one may have been missed. Only the nearest neighbours are listed, so longer bonds may be left out. HSE06 often makes so wide a gap too narrow, by a few tenths of an eV or, in the widest, by over 2 eV, so levels may lie further from one edge or both than is given, and one just inside the true gap may be missed. The edges' error also passes into the formation energies of charged states, and of those with a shallow or localised carrier."]}, "run_times": {"this_property": ["Our DFT code, r²SCAN single point, 8 runs: from 11 s (12 atoms, 4×4×4 k-mesh) to 2.2 min (73 atoms, 1 k-point, spin-polarised, charged cell) on 4 vCPUs (Intel Xeon), summing to 8.0 min.", "Our DFT code, HSE06 single point with band energies (12 atoms, 4×4×4 k-mesh, bands at 1 k-point): 26 s on 16 vCPUs (AMD EPYC).", "Our DFT code, r²SCAN single point with band energies, 2 runs (12 atoms, 5×5×5 k-mesh): 8 s (bands at 4 k-points) and 26 s (bands at 16 k-points) on 4 vCPUs.", "Our DFT code, r²SCAN DFPT Γ-point phonons, permittivity and Born charges with their ground state (12 atoms, 100 k-points, 100-point k-mesh for the density and further k-points of its own for the field's response): 86 s on 4 vCPUs (AMD EPYC 9R45).", "pydefect, finite-size charge corrections, 25 runs: 1 to 4 s each on 4 vCPUs, summing to 60 s.", "Its runs, timed or not, include those on the perfect crystal, and any on an element, but not those behind its hull of competing phases."]}}